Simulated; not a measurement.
{"formula": "FeThCl6", "space_group": "C2/c", "property": "relaxed structure and formation energy", "method": {"name": "r²SCAN+U+rVV10 (U = 2.5 eV on Fe)", "program": "our DFT code", "known_error": "On oxides and halides with a U in our tests, it missed measured formation enthalpies by 0.03 eV per atom and volumes by 2% on average. Its competing phases and elements may have used any of our builds. Put on one zero, their energies agreed within 0.13 meV per atom in nine of ten, but about one magnetic run in fifty ended in another state."}, "notes": ["A learned potential took the relaxation's first steps, and DFT finished it. No distortion of lower symmetry was looked for, except any that an order of spins or orbitals brings, so the crystal may be unstable against one.", "The values with spin–orbit coupling rest on a further run, with no atom moved and the spins started along c. All the others leave it out. In our tests on ThN and ThTe, the coupling raised the formation energy by 0.01 eV per atom in our DFT code, but by 0.06 and 0.03 in VASP.", "The hull is built from a list of measured and predicted phases of these elements, in the same method. Most of those were relaxed by a learned potential and then loosely by DFT, which in a few left the potential's cell as it was.", "The energies of the metals with a U, and of O₂, F₂ and Cl₂, each have a shift that is fitted to measured formation enthalpies.", "A label such as Cl1 counts that element's sites, in the structure's order.", "The crystal's structure is within 0.1 Å of space group P-31c.", "Through its 6 Cl, Fe shares edges with 3 Th. Through its 6 Cl, Th shares edges with 3 Fe.", "The formation energy is relative to Fe's fitted energy, fcc Th and Cl₂'s fitted energy.", "Our list of phases has no other structure of this formula, so none was compared.", "Thorium has no stable isotope, so this crystal is radioactive.", "In our tests on five chlorides and bromides, the gap in r²SCAN with a U was up to 1.5 eV too narrow.", "r²SCAN+U+rVV10 can choose the wrong magnetic order, or give one to a crystal that really has none.", "With a U, an order of the d orbitals can distort a crystal far more than it really does."], "caution": "Some of these results are doubtful; see the notes after them.", "values": {"formation_energy_eV_per_atom": -1.943, "energy_above_hull_meV_per_atom": 76, "band_gap_eV": 3.13, "gap_is_direct": true, "least_direct_gap_eV": 3.13, "density_g_per_cm3": 3.71, "volume_Å3_per_atom": 28.01, "magnetic_order": "antiferromagnetic", "kind_of_order_is_decided_in_this_method": false, "net_moment_μB_per_formula_unit": 0.0, "formation_energy_with_spin_orbit_eV_per_atom": -1.942, "band_gap_with_spin_orbit_eV": 3.13, "dimensions_of_bonding": 2, "is_polar": false, "nearest_neighbours_Å": {"Fe–Cl": 2.49, "Th–Cl": 2.68}, "neighbours": {"Fe": "6 Cl (4 at 2.49 and 2 at 2.53 Å) [FeCl₆ octahedron]", "Th": "6 Cl (2 at 2.68 and 4 at 2.70 Å) [ThCl₆ octahedron, angles 80 to 94°]", "Cl1": "1 Fe at 2.49 Å and 1 Th at 2.70 Å", "Cl2": "1 Fe at 2.49 Å and 1 Th at 2.70 Å", "Cl3": "1 Fe at 2.53 Å and 1 Th at 2.68 Å"}, "shortest_distances_of_other_pairs_Å": {"Fe–Th": 3.78}, "lowest_mixture_of_other_formulas": [{"formula": "ThCl4", "space_group": "I4_1/a", "share_of_atoms": 0.625, "formation_energy_eV_per_atom": -2.499, "structure_is_from": "the Materials Project"}, {"formula": "FeCl2", "space_group": "C2/m", "share_of_atoms": 0.375, "formation_energy_eV_per_atom": -1.217, "structure_is_from": "the Materials Project"}], "energy_above_that_mixture_meV_per_atom": 76}, "structure": {"cell": {"a": 6.602, "b": 11.373, "c": 11.937, "beta": 90.33}, "sites": [["Fe", "4e", 0, 0.0009, 0.25], ["Th", "4e", 0, 0.663, 0.25], ["Cl", "8f", 0.1494, 0.1555, 0.6302], ["Cl", "8f", 0.1533, 0.1546, 0.1291], ["Cl", "8f", 0.1902, 0.4976, 0.6246]], "relaxed_in": "r²SCAN+U+rVV10 (U = 2.5 eV on Fe)", "before_relaxation": {"source": "a calculated one, made by putting other elements into a structure from the Materials Project or the Crystallography Open Database and relaxing it with the learned potential PET-OMat", "space_group": "P-31c", "cell": {"a": 6.656, "c": 13.585}, "sites": [["Fe", "2a", 0, 0, 0.25], ["Th", "2c", "1/3", "2/3", 0.25], ["Cl", "12i", 0.0136, 0.3093, 0.1417]]}}, "notes_on_the_results": {"notes": ["The lowest orders that were compared lie within 1 meV per magnetic atom of each other, so in this method the crystal would order only below about 10 K, if at all, unless other pairs of spins couple more strongly.", "The crystal's relaxation began in space group P-31c with 16 atoms in the primitive cell, and didn't keep that symmetry.", "The strongest bonds, judged by their lengths, form layers, and the shortest contact between those is Cl–Cl at 3.67 Å.", "The magnetic order is undecided, since the lowest states are too close to rank with confidence.", "The gap depends on the order: in r²SCAN+U+rVV10 and on the same k-points, another state, with a net moment of 4.0 μB per formula unit, has a gap that is 0.05 eV narrower.", "Occupations of the d shells' natural orbitals, out of 1 for each spin, with U = 2.5 eV on Fe: Fe, majority 1.00 × 5 and minority 0.98, 0.13, 0.10, 0.03 × 2.", "The electrons with a U may settle in several states, and this is the lowest that a search found in this cell. The orbitals with a U have less symmetry than the starting structure, and the atoms were free to follow.", "The band gap is direct, at the zone-boundary point k = (0.5, 0.5, 0). The valence bands are as high at a point near k = (0.42, 0, 0.25), to within 0.01 eV. The conduction bands are as low at the zone-boundary point k = (0.5, 0.5, −0.5), to within 0.01 eV. Here k is in the reciprocal axes of the conventional cell."]}, "run_times": {"relaxation_and_ground_state": ["The learned potential PET-OMat, first guess at the structure, which DFT may not use (16 atoms): 13 s on 4 vCPUs (Intel Xeon).", "Our DFT code, r²SCAN+U+rVV10 single point (16 atoms, 32 k-points, spin-polarised): 77 s on 4 vCPUs (Intel Xeon).", "Our DFT code, r²SCAN+U+rVV10 search for the lowest filling of the orbitals, 3 runs (16 atoms, 12 k-points, spin-polarised, light settings): 2.1 to 10 min each on 4 vCPUs (Intel Xeon), summing to 21 min.", "Our DFT code, r²SCAN+U+rVV10 single point, 8 runs (16 atoms): from 8 s (18 k-points, light settings) to 67 s (18 k-points, spin-polarised, light settings) on 4 vCPUs (Intel Xeon), summing to 3.8 min.", "Our DFT code, r²SCAN+U+rVV10 single point, 17 runs (spin-polarised): from 11 s (32 atoms, 8 k-points, light settings) to 1.8 min (32 atoms, 50 k-points, light settings) on 16 vCPUs, summing to 9.4 min.", "Our DFT code, r²SCAN+U+rVV10 relaxation, 5 runs (16 atoms, spin-polarised): from 18 s (24 k-points, 3 steps) to 61 s (32 k-points, 8 steps) on 16 vCPUs (Intel Xeon), summing to 3.6 min.", "Our DFT code, r²SCAN+U+rVV10 single point with band energies, 3 runs (16 atoms, spin-polarised): from 23 s (18 k-points, bands at 12 k-points) to 71 s (108 k-points, bands at 50 k-points) on 16 vCPUs (Intel Xeon), summing to 2.7 min.", "Our DFT code, r²SCAN+U+rVV10+SOC single point with band energies (16 atoms, 18 k-points, bands at 12 k-points): 37 s on 16 vCPUs (Intel Xeon).", "Together these used 6.1 vCPU-hours."]}}